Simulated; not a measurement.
{"formula": "LaNi2Rh", "space_group": "R-3m", "property": "relaxed structure and formation energy", "method": {"name": "r²SCAN", "program": "dft", "known_error": "On magnetic metals in our tests, it missed measured formation enthalpies by 0.08 eV per atom and volumes by 2% on average. Its competing phases and elements may have used any of our builds. Put on one zero, their energies agreed within 0.13 meV per atom in nine of ten, but about one magnetic run in fifty ended in another state."}, "notes": ["A learned potential took the relaxation's first steps, and DFT finished it. No distortion of lower symmetry was looked for, except any that an order of spins or orbitals brings, so the crystal may be unstable against one.", "The hull is built from a list of measured and predicted phases of these elements, in the same method. Most of those were relaxed by a learned potential and then loosely by DFT, which in a few left the potential's cell as it was.", "In our tests the cohesive energies of 22 transition metals missed by 0.4 eV per atom on average, and a compound carries its elements' errors in proportion.", "The states at the Fermi level are averaged over about 0.1 eV.", "A label such as La1 counts that element's sites, in the structure's order.", "The formation energy is relative to double hcp La, ferromagnetic fcc Ni and fcc Rh.", "Our list of phases has no other structure of this formula, so none was compared.", "The calculation leaves out spin–orbit coupling, which is strong on Rh, and can change or remove the moments, and with them the order and any gap.", "r²SCAN can give a metal moments that are too large, or that the real one lacks, and can choose the wrong order."], "caution": "Some of these results are doubtful; see the notes after them.", "values": {"formation_energy_eV_per_atom": -0.361, "energy_above_hull_meV_per_atom": 81, "cohesive_energy_eV_per_atom": 5.03, "band_gap_eV": 0.0, "states_at_fermi_level_per_eV_per_atom": 0.7, "unenhanced_sommerfeld_coefficient_mJ_per_K2_per_mol_of_atoms": 1.64, "density_g_per_cm3": 9.26, "volume_Å3_per_atom": 16.11, "magnetic_order": "ferromagnetic", "kind_of_order_is_decided_in_this_method": false, "net_moment_μB_per_formula_unit": 0.96, "dimensions_of_bonding": 3, "is_polar": false, "nearest_neighbours_Å": {"Ni–Ni": 2.53, "Ni–Rh": 2.53, "La–Rh": 2.92, "La–Ni": 2.94}, "neighbours": {"La1": "6 Rh at 2.92 Å, 12 Ni at 3.30 Å and 2 La at 3.60 Å", "La2": "9 Ni (6 at 2.94 and 3 at 3.33 Å), 3 Rh at 3.02 Å and 4 La (3 at 3.29 and 1 at 3.60 Å)", "Ni": "4 Ni at 2.53 Å, 3 Rh (1 at 2.53, 1 at 2.61 and 1 at 2.67 Å) and 5 La (2 at 2.94, 2 at 3.30 and 1 at 3.33 Å) [icosahedron]", "Rh1": "6 Ni at 2.67 Å and 6 La at 3.02 Å [icosahedron]", "Rh2": "6 Ni (3 at 2.53 and 3 at 2.61 Å), 3 La at 2.92 Å and 3 Rh at 2.92 Å"}, "lowest_mixture_of_other_formulas": [{"formula": "LaNi5", "space_group": "P6/mmm", "share_of_atoms": 0.5, "formation_energy_eV_per_atom": -0.235, "structure_is_from": "the Materials Project"}, {"formula": "La2NiRh3", "space_group": "R-3m", "share_of_atoms": 0.5, "formation_energy_eV_per_atom": -0.65, "structure_is_by_analogy": true}], "energy_above_that_mixture_meV_per_atom": 81}, "structure": {"cell": {"a": 5.063, "c": 26.13}, "sites": [["La", "3a", 0, 0, 0], ["La", "6c", 0, 0, 0.1379], ["Ni", "18h", 0.1668, 0.8332, 0.2523], ["Rh", "3b", 0, 0, 0.5], ["Rh", "6c", 0, 0, 0.3315]], "relaxed_in": "r²SCAN", "before_relaxation": {"source": "a calculated one from the Open Quantum Materials Database", "space_group": "R-3m", "cell": {"a": 5.107, "c": 26.045}, "sites": [["La", "3a", 0, 0, 0], ["La", "6c", 0, 0, 0.1385], ["Ni", "18h", 0.166, 0.834, 0.252], ["Rh", "3b", 0, 0, 0.5], ["Rh", "6c", 0, 0, 0.332]]}}, "notes_on_the_results": {"notes": ["The magnetic order is undecided, since the lowest states are too close to rank with confidence."]}, "run_times": {"relaxation_and_ground_state": ["The learned potential PET-OMat, first guess at the structure, which DFT may not use (12 atoms): 7 s on 4 vCPUs (AMD EPYC).", "r²SCAN single point, 9 runs (12 atoms): from 10 s (196 k-points, light settings) to 53 s (196 k-points, spin-polarised, light settings) on 4 vCPUs (AMD EPYC), summing to 3.6 min.", "r²SCAN single point, 25 runs (spin-polarised): from 15 s to 1.9 min (both of those: 12 atoms, 196 k-points, light settings) on 16 vCPUs, summing to 12 min.", "r²SCAN relaxation (12 atoms, 242 k-points, spin-polarised, 5 steps): 34 s on 16 vCPUs (Intel Xeon).", "r²SCAN single point, 5 runs (spin-polarised, light settings): from 1.7 min to 8.3 min (both of those: 12 atoms, 196 k-points) on 16 vCPUs, summing to 19 min.", "r²SCAN single point with band energies (12 atoms, 512 k-points, bands at 150 k-points, spin-polarised): 27 s on 16 vCPUs (AMD EPYC).", "Together these used 8.8 vCPU-hours."]}}